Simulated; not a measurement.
{"series": "Li on In's site in different crystals, at a charge of −2, as a scatterer of heat", "what_changes": "the host, in order of its own conductivity", "about": "These values are gathered from the members' own records, and the series may have further members that aren't given here. A pair of members is compared in the methods that have both. The methods disagree on it if two put it in opposite orders, each by more than any stated margin, and it's otherwise too close to tell if one is within that margin. Signs are counted likewise. A percentage is null where the mean size is within the margin. Agreement between methods doesn't show that they're right.", "quantities": [{"quantity": "the thermal resistivity that 1e20 defects per cm³ add at 300 K, in m K/kW", "methods_and_checks": ["Each value is from VASP's force constants in that method, our T-matrix for one defect, and phono3py's Boltzmann equation, with our own sum over the three lowest branches. HSE06 and PBEsol take part of their force constants from r²SCAN, so the three aren't independent. Scattering by free carriers is left out, and for dopants that give them the measured added resistivity is typically four times r²SCAN's. For other impurities r²SCAN's is typically off by a factor of 1.6, either way. Both missed our pass mark of 1.5. Defects nearly always lower the conductivity, so the tally of signs says little here."], "members": [{"member": "In2O3", "note": "It's rough in every method, for a reason that its own record gives. It's at 24d (0.2838, 0, 0.25).", "r²SCAN": 18.5, "HSE06": 23.7, "PBEsol": 16.5}, {"member": "ordered InGaZnO4", "note": "It's rough in every method, for a reason that its own record gives.", "r²SCAN": 10.7, "HSE06": 11.0, "PBEsol": 10.8}, {"member": "InAs", "r²SCAN": 33.3, "HSE06": 31.0, "PBEsol": 43.5}, {"member": "InP", "r²SCAN": 27.0, "HSE06": 25.6, "PBEsol": 31.3}], "agreement": {"all methods": {"on_each_member's_sign": {"agree": 4, "disagree": 0}, "on_each_pair's_order": {"agree": 6, "disagree": 0}}, "HSE06 against r²SCAN": {"on_each_member's_sign": {"agree": 4, "disagree": 0}, "on_each_pair's_order": {"agree": 6, "disagree": 0}, "mean_difference": 0.45, "mean_absolute_difference_as_percent_of_the_mean_size": 10.3, "mean_absolute_difference_in_changes_between_members_as_percent_of_their_mean_size": 31.7}, "PBEsol against r²SCAN": {"on_each_member's_sign": {"agree": 4, "disagree": 0}, "on_each_pair's_order": {"agree": 6, "disagree": 0}, "mean_difference": 3.15, "mean_absolute_difference_as_percent_of_the_mean_size": 18.5, "mean_absolute_difference_in_changes_between_members_as_percent_of_their_mean_size": 53.5}}}, {"quantity": "the fall in the conductivity, as a mean over directions, at 300 K with 1e20 defects per cm³, in per cent", "methods_and_checks": ["Each value is from VASP's force constants in that method, our T-matrix for one defect, and phono3py's Boltzmann equation, with our own sum over the three lowest branches. HSE06 and PBEsol take part of their force constants from r²SCAN, so the three aren't independent. Scattering by free carriers is left out, and for dopants that give them the measured added resistivity is typically four times r²SCAN's. For other impurities r²SCAN's is typically off by a factor of 1.6, either way. Both missed our pass mark of 1.5. Defects nearly always lower the conductivity, so the tally of signs says little here."], "members": [{"member": "In2O3", "note": "It's rough in every method, for a reason that its own record gives. It's at 24d (0.2838, 0, 0.25).", "r²SCAN": 19.3, "HSE06": 22.6, "PBEsol": 16.8}, {"member": "ordered InGaZnO4", "note": "It's rough in every method, for a reason that its own record gives.", "r²SCAN": 20.8, "HSE06": 21.9, "PBEsol": 20.2}, {"member": "InAs", "r²SCAN": 45.7, "HSE06": 46.9, "PBEsol": 48.4}, {"member": "InP", "r²SCAN": 63.1, "HSE06": 64.3, "PBEsol": 62.1}], "agreement": {"margin": 1.0, "all methods": {"on_each_member's_sign": {"agree": 4, "disagree": 0}, "on_each_pair's_order": {"agree": 5, "disagree": 0, "too_close_to_tell": 1}}, "HSE06 against r²SCAN": {"on_each_member's_sign": {"agree": 4, "disagree": 0}, "on_each_pair's_order": {"agree": 5, "disagree": 0, "too_close_to_tell": 1}, "mean_difference": 1.7, "mean_absolute_difference_as_percent_of_the_mean_size": 4.6, "mean_absolute_difference_in_changes_between_members_as_percent_of_their_mean_size": 4.2}, "PBEsol against r²SCAN": {"on_each_member's_sign": {"agree": 4, "disagree": 0}, "on_each_pair's_order": {"agree": 6, "disagree": 0}, "mean_difference": -0.35, "mean_absolute_difference_as_percent_of_the_mean_size": 4.6, "mean_absolute_difference_in_changes_between_members_as_percent_of_their_mean_size": 10.2}}}, {"quantity": "the guest's mean stiffness against being moved alone, as a change in per cent from that of the atom that it replaces", "methods_and_checks": ["Each value is from VASP's force constants in that method, our T-matrix for one defect, and phono3py's Boltzmann equation, with our own sum over the three lowest branches. HSE06 and PBEsol take part of their force constants from r²SCAN, so the three aren't independent. Scattering by free carriers is left out, and for dopants that give them the measured added resistivity is typically four times r²SCAN's. For other impurities r²SCAN's is typically off by a factor of 1.6, either way. Both missed our pass mark of 1.5."], "members": [{"member": "In2O3", "note": "It's rough in every method, for a reason that its own record gives. It's at 24d (0.2838, 0, 0.25).", "r²SCAN": -87.0, "HSE06": -87.0, "PBEsol": -87.0}, {"member": "ordered InGaZnO4", "note": "It's rough in every method, for a reason that its own record gives.", "r²SCAN": -88.0, "HSE06": -89.0, "PBEsol": -88.0}, {"member": "InAs", "r²SCAN": -57.0, "HSE06": -59.0, "PBEsol": -55.0}, {"member": "InP", "r²SCAN": -59.0, "HSE06": -60.0, "PBEsol": -57.0}], "agreement": {"margin": 2.0, "all methods": {"on_each_member's_sign": {"agree": 4, "disagree": 0}, "on_each_pair's_order": {"agree": 4, "disagree": 0, "too_close_to_tell": 2}}, "HSE06 against r²SCAN": {"on_each_member's_sign": {"agree": 4, "disagree": 0}, "on_each_pair's_order": {"agree": 4, "disagree": 0, "too_close_to_tell": 2}, "mean_difference": -1.0, "mean_absolute_difference_as_percent_of_the_mean_size": 1.4, "mean_absolute_difference_in_changes_between_members_as_percent_of_their_mean_size": 5.0}, "PBEsol against r²SCAN": {"on_each_member's_sign": {"agree": 4, "disagree": 0}, "on_each_pair's_order": {"agree": 4, "disagree": 0, "too_close_to_tell": 2}, "mean_difference": 1.0, "mean_absolute_difference_as_percent_of_the_mean_size": 1.4, "mean_absolute_difference_in_changes_between_members_as_percent_of_their_mean_size": 6.6}}}]}